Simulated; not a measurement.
{"formula": "Li2CuBr4", "space_group": "C2/m", "property": "Bader charges", "method": {"name": "r²SCAN+U (U = 3 eV on Cu), with Bader's analysis of the density", "program": "our DFT code", "known_error": "In our tests on over 100 crystals, our DFT code's and VASP's mean charges of an element differed by 0.01 e in the median, and by about 0.3 e at most, in perchlorates, where our DFT code's match a calculation with all the electrons."}, "notes": ["Sites are numbered by element in the order of the structure's list, and are given only where an element's atoms differ by 0.05 e or more.", "A Bader charge is not an oxidation state: in a salt it's usually smaller, and in an alloy it also counts how the atoms share the space.", "Our own script averages the atoms' charges, and gives any maximum of the density on a bond between two like atoms of a non-metal or metalloid to those atoms.", "The remaining notes are on the crystal's structure and ground state.", "In our tests on five chlorides and bromides, the gap in r²SCAN with a U was up to 1.5 eV too narrow.", "r²SCAN+U can choose the wrong magnetic order, or give one to a crystal that really has none."], "values": {"mean_charges_e": {"Li": 0.91, "Cu": 0.83, "Br": -0.66}, "charges_of_unlike_sites_e": {"Br1": -0.7, "Br2": -0.63}, "mean_basin_volumes_Å3": {"Li": 3.9, "Cu": 12.2, "Br": 35.3}}, "structure": {"cell": {"a": 7.833, "b": 10.559, "c": 3.923, "beta": 93.71}, "sites": [["Li", "4e", 0.25, 0.25, 0], ["Cu", "2c", 0, 0, 0.5], ["Br", "4h", 0, 0.235, 0.5], ["Br", "4i", 0.2402, 0, 0.9328]], "relaxed_in": "r²SCAN+U (U = 3 eV on Cu)", "starting_structure": "a calculated one, made by putting other elements into a structure from the Materials Project or the Crystallography Open Database and relaxing it with the learned potential PET-OMat"}, "ground_state": {"method": "r²SCAN+U", "program": "our DFT code", "energy_above_hull_meV_per_atom": 21, "magnetic_order": "antiferromagnetic"}, "run_times": {"this_property": ["Our DFT code, r²SCAN+U single point with Bader charges (14 atoms, 128 k-points, spin-polarised): 24 s on 16 vCPUs (Intel Xeon)."]}}